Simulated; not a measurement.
{"series": "Core levels after a step on several surfaces: MoCl₅ binds at X–H and loses Cl as HCl", "what_changes": "the surface", "about": "These values are gathered from the members' own records, and the series may have further members that aren't given here. A pair of members is compared in the methods that have both. The methods disagree on it if two put it in opposite orders, each by more than any stated margin, and it's otherwise too close to tell if one is within that margin. Signs are counted likewise. A percentage is null where the mean size is within the margin. Agreement between methods doesn't show that they're right.", "quantities": [{"quantity": "Mo 3d5/2 binding energy from the clean face's vacuum level, in eV", "methods_and_checks": ["Plane-wave PAW DFT in VASP 6.6.1, as the difference of total energies with and without a core hole, corrected on a surface for the hole's periodic images. Each functional takes the same structure, which r²SCAN+rVV10 in our DFT code relaxed, mostly from a learned potential's proposal. Each element's binding energies are tied to one measured line, so the functionals' agreement on their size shows little, and it's their changes between members that test them. The runs have a frozen core, and on our test molecules r²SCAN's 2p shifts of Al, Si, P and S were on average 6 to 7% larger than all-electron PySCF's, by up to 0.6 eV, and some metals' were off by as large a share or more. A small shift whose initial- and final-state parts nearly cancel can be off by a larger one. A member with unlike atoms of an element gives the sort that its note names. Unless the quantity names an element, that atom can be of another element from one member to the next, as the one that binds comes first. Outside metals each face has its own zero, its vacuum level, so a change of binding energy between faces includes that of their potentials, and spectra wouldn't show it as it stands. Members can differ in their site and coverage, and their own records have the known errors."], "members": [{"member": "hydroxylated monoclinic HfO₂(-111), with 2.3 terminal OH and 2.3 bridging OH per nm²", "note": "3d5/2 of Mo in Cl4Mo, bonded to 4 Cl, and to 2 O of the surface; its own record has a doubt; its sort is unchecked against measurements", "r²SCAN": 237.02, "HSE06": 237.74, "PBEsol": 236.48}, {"member": "hydroxylated α-Al₂O₃(0001), with 15.3 bridging OH per nm²", "note": "3d5/2 of Mo in Cl4Mo, bonded to 4 Cl, and to O of the surface; its own record has a doubt; its sort is unchecked against measurements. Its energy was slow to settle, probably as electrons drifted into a level that the hole pulls down, so every functional's value may include some or all of that transfer. Its values, but for PBEsol's, are from a second start, which stops sooner, with less transfer of electrons, and where a transfer is real the first may be the better.", "HSE06": 236.68, "PBEsol": 235.47}, {"member": "α-cristobalite SiO₂(101) with 4.9 single silanols per nm²", "note": "3d5/2 of Mo in Cl4Mo, bonded to 4 Cl, and to O of the surface; its own record has a doubt; its sort is unchecked against measurements. Its energy was slow to settle, probably as electrons drifted into a level that the hole pulls down, so every functional's value may include some or all of that transfer. Its values, but for PBEsol's, are from a second start, which stops sooner, with less transfer of electrons, and where a transfer is real the first may be the better.", "r²SCAN": 238.59, "HSE06": 239.34, "PBEsol": 237.99}, {"member": "β-Si₃N₄(0001) with 6.0 NH₂ and 6.0 NH per nm²", "note": "3d5/2 of Mo in Cl4Mo, bonded to 4 Cl, and to N of the surface; its own record has a doubt; its sort is unchecked against measurements", "r²SCAN": 234.28, "HSE06": 234.89, "PBEsol": 233.86}]}, {"quantity": "Cl 2p3/2 binding energy from the clean face's vacuum level, in eV", "methods_and_checks": ["Plane-wave PAW DFT in VASP 6.6.1, as the difference of total energies with and without a core hole, corrected on a surface for the hole's periodic images. Each functional takes the same structure, which r²SCAN+rVV10 in our DFT code relaxed, mostly from a learned potential's proposal. Each element's binding energies are tied to one measured line, so the functionals' agreement on their size shows little, and it's their changes between members that test them. The runs have a frozen core, and on our test molecules r²SCAN's 2p shifts of Al, Si, P and S were on average 6 to 7% larger than all-electron PySCF's, by up to 0.6 eV, and some metals' were off by as large a share or more. A small shift whose initial- and final-state parts nearly cancel can be off by a larger one. A member with unlike atoms of an element gives the sort that its note names. Unless the quantity names an element, that atom can be of another element from one member to the next, as the one that binds comes first. Outside metals each face has its own zero, its vacuum level, so a change of binding energy between faces includes that of their potentials, and spectra wouldn't show it as it stands. Members can differ in their site and coverage, and their own records have the known errors."], "members": [{"member": "hydroxylated monoclinic HfO₂(-111), with 2.3 terminal OH and 2.3 bridging OH per nm²", "note": "2p3/2 of Cl in Cl4Mo, bonded to Mo, and to Hf of the surface; the mean of 1 at 203.66 and 2 at 204.07 in r²SCAN; its own record has a doubt; its sort is unchecked against measurements", "r²SCAN": 203.93, "HSE06": 203.99, "PBEsol": 203.93}, {"member": "hydroxylated α-Al₂O₃(0001), with 15.3 bridging OH per nm²", "note": "2p3/2 of Cl in Cl4Mo, bonded to Mo; its sort is unchecked against measurements", "r²SCAN": 202.74, "HSE06": 202.77, "PBEsol": 202.77}, {"member": "α-cristobalite SiO₂(101) with 4.9 single silanols per nm²", "note": "2p3/2 of Cl in Cl4Mo, bonded to Mo; the mean of 2 at 204.84 and 2 at 205.42 in r²SCAN; its sort is unchecked against measurements", "r²SCAN": 205.13, "HSE06": 205.2, "PBEsol": 205.12}, {"member": "β-Si₃N₄(0001) with 6.0 NH₂ and 6.0 NH per nm²", "note": "2p3/2 of Cl in Cl4Mo, bonded to Mo; its own record has a doubt; its sort is unchecked against measurements", "r²SCAN": 201.73, "HSE06": 201.74, "PBEsol": 201.81}], "agreement": {"margin": 0.1, "all methods": {"on_each_member's_sign": {"agree": 4, "disagree": 0}, "on_each_pair's_order": {"agree": 6, "disagree": 0}}, "HSE06 against r²SCAN": {"on_each_member's_sign": {"agree": 4, "disagree": 0}, "on_each_pair's_order": {"agree": 6, "disagree": 0}, "mean_difference": 0.0425, "mean_absolute_difference_as_percent_of_the_mean_size": 0.0, "mean_absolute_difference_in_changes_between_members_as_percent_of_their_mean_size": 1.8}, "PBEsol against r²SCAN": {"on_each_member's_sign": {"agree": 4, "disagree": 0}, "on_each_pair's_order": {"agree": 6, "disagree": 0}, "mean_difference": 0.025, "mean_absolute_difference_as_percent_of_the_mean_size": 0.0, "mean_absolute_difference_in_changes_between_members_as_percent_of_their_mean_size": 2.6}}}, {"quantity": "shift from the substrate's own line, of a surface atom that the species has changed, in eV", "methods_and_checks": ["Plane-wave PAW DFT in VASP 6.6.1, as the difference of total energies with and without a core hole, corrected on a surface for the hole's periodic images. Each functional takes the same structure, which r²SCAN+rVV10 in our DFT code relaxed, mostly from a learned potential's proposal. Each element's binding energies are tied to one measured line, so the functionals' agreement on their size shows little, and it's their changes between members that test them. The runs have a frozen core, and on our test molecules r²SCAN's 2p shifts of Al, Si, P and S were on average 6 to 7% larger than all-electron PySCF's, by up to 0.6 eV, and some metals' were off by as large a share or more. A small shift whose initial- and final-state parts nearly cancel can be off by a larger one. A member with unlike atoms of an element gives the sort that its note names. Unless the quantity names an element, that atom can be of another element from one member to the next, as the one that binds comes first. Outside metals each face has its own zero, its vacuum level, so a change of binding energy between faces includes that of their potentials, and spectra wouldn't show it as it stands. Members can differ in their site and coverage, and their own records have the known errors."], "members": [{"member": "hydroxylated monoclinic HfO₂(-111), with 2.3 terminal OH and 2.3 bridging OH per nm²", "note": "4f7/2 of surface Hf bonded to 6 O, and to Cl of the species; its own record has a doubt; its sort is unchecked against measurements", "r²SCAN": 0.22, "HSE06": 0.26, "PBEsol": 0.16}, {"member": "hydroxylated α-Al₂O₃(0001), with 15.3 bridging OH per nm²", "note": "1s of surface O bonded to Al, and to Mo of the species; its sort is unchecked against measurements", "r²SCAN": 1.8, "HSE06": 1.86, "PBEsol": 1.74}, {"member": "α-cristobalite SiO₂(101) with 4.9 single silanols per nm²", "note": "1s of surface O bonded to Si, and to Mo of the species; its sort is unchecked against measurements", "r²SCAN": 0.62, "HSE06": 0.66, "PBEsol": 0.61}, {"member": "β-Si₃N₄(0001) with 6.0 NH₂ and 6.0 NH per nm²", "note": "1s of surface N bonded to Si, and to Mo of the species; its own record has a doubt; its sort is unchecked against measurements", "r²SCAN": 0.68, "HSE06": 0.79, "PBEsol": 0.69}], "agreement": {"margin": 0.1, "all methods": {"on_each_member's_sign": {"agree": 4, "disagree": 0}, "on_each_pair's_order": {"agree": 5, "disagree": 0, "too_close_to_tell": 1}}, "HSE06 against r²SCAN": {"on_each_member's_sign": {"agree": 4, "disagree": 0}, "on_each_pair's_order": {"agree": 5, "disagree": 0, "too_close_to_tell": 1}, "mean_difference": 0.0625, "mean_absolute_difference_as_percent_of_the_mean_size": 7.5, "mean_absolute_difference_in_changes_between_members_as_percent_of_their_mean_size": 4.8}, "PBEsol against r²SCAN": {"on_each_member's_sign": {"agree": 4, "disagree": 0}, "on_each_pair's_order": {"agree": 5, "disagree": 0, "too_close_to_tell": 1}, "mean_difference": -0.03, "mean_absolute_difference_as_percent_of_the_mean_size": 4.2, "mean_absolute_difference_in_changes_between_members_as_percent_of_their_mean_size": 5.4}}}]}